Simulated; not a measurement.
{"formula": "BiI", "space_group": "C2/m", "property": "refractive index and optical absorption", "method": {"name": "r²SCAN+rVV10 by independent particles, moved to HSE06's gap, without excitons, local fields, phonons or spin–orbit coupling", "program": "dft", "known_error": "In our test on PbTe, whose gap spin–orbit coupling nearly closes, this method falsely made it a solar cell of 28% efficiency."}, "notes": ["Local fields would lower the index and the absorption most for light polarised perpendicular to its chains. If p, d or f levels of Bi and I form a band edge, spin–orbit coupling mixes them, which can shrink the spread between polarisations.", "The onsets share the error of HSE06's gap. In our tests on 56 compounds of Tl, Pb or Bi, HSE06 without spin–orbit coupling missed the measured gap by 0.5 eV on average, and was usually too wide.", "Coordinates of k are in the reciprocal axes of the conventional cell.", "The remaining notes are on the crystal's structure and ground state.", "Without spin–orbit coupling, the gap in r²SCAN+rVV10 of a compound of Pb, Bi or Po can be far wider than the real one, as it is in PbTe and Bi₂Te₃.", "With spin–orbit coupling a gap in r²SCAN+rVV10 is usually too narrow, so it needn't be nearer the real one than the gap without."], "caution": "Some of these results are doubtful; see the notes after them.", "values": {"refractive_index_at_long_wavelengths": 3.11, "electronic_permittivity": 9.67, "refractive_index_at_589_nm": 3.8, "refractive_index_at_589_nm_by_polarisation": {"perpendicular to the bc plane": 3.64, "along b": 3.85, "along c": 3.93}, "birefringence_at_long_wavelengths": 0.29, "birefringence_at_589_nm": 0.288, "abbe_number": null, "onset_of_direct_absorption_at_1_per_μm_eV": 1.3, "onset_above_band_gap_eV": 0.05, "onset_of_direct_absorption_at_10_per_μm_eV": 2.06, "direct_absorption_at_589_nm_per_μm": 11, "efficiency_of_an_ideal_solar_cell_0.5_μm_thick_by_direct_absorption_percent": 29.0}, "structure": {"cell": {"a": 14.805, "b": 4.363, "c": 10.571, "beta": 108.4}, "sites": [["Bi", "4i", 0.1772, 0, 0.4898], ["Bi", "4i", 0.2065, 0, 0.7896], ["I", "4i", 0.1354, 0, 0.1192], ["I", "4i", 0.4511, 0, 0.2739]], "relaxed_in": "r²SCAN+rVV10", "starting_structure": "a measured one from the Crystallography Open Database"}, "ground_state": {"method": "r²SCAN+rVV10", "program": "dft", "energy_above_hull_meV_per_atom": 12, "magnetic_order": "none"}, "notes_on_the_results": {"notes": ["Spin–orbit coupling takes much of HSE06's gap, so this spectrum, which lacks it, may be far from the real one.", "Every transition is moved up by 0.26 eV, which makes the least direct gap 1.25 eV, as in HSE06. That is also its band gap.", "The transition across r²SCAN+rVV10's least direct gap, at the zone-boundary point k = (1, 0, 0), is allowed: its Kane energy 2|p|²/m is 1.24 eV, as a mean over polarisations.", "Some polarisation reaches 1 per μm at 1.25 eV, and at 1.83 eV all of them do, a spread of 0.57 eV. The first polarisation lies along a and the last perpendicular to the ab plane, 89° apart.", "Up to 8 eV, the mean ε₂, smoothed, has a peak of 19 at 4.0 eV.", "Light of 589 nm lies above the direct gap, so the index there is the real part of a complex one, which we haven't tested and which can change fast with the wavelength. The mean index rises by 0.0453 from 656 to 486 nm, for an Abbe number of 62.0, which doesn't count, since the crystal absorbs at or near those wavelengths.", "Sunlight (AM1.5G) offers 37.7 mA/cm² above the band gap of 1.25 eV, of which a film 500 nm thick on a mirror, with no reflection at its front, absorbs 33.2. With only the radiative loss of a perfect absorber with that gap, a film's efficiency would be 29.0%.", "Spin–orbit coupling, which is left out, leaves little or no band gap, and may move the onsets too. A solar cell's efficiency could be far from this one."]}, "run_times": {"this_property": ["HSE06 single point with band energies (8 atoms, 60 k-points, bands at 3 k-points): 34 s on 16 vCPUs (AMD EPYC).", "r²SCAN+rVV10 single point with independent-particle optics, 2 runs (8 atoms, 120 k-points): 40 s (1 k-point for the optics, 15 empty bands) and 16 min (55 empty bands) on 4 vCPUs (AMD EPYC).", "Together these used 77 vCPU-minutes."]}}